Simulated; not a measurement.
{"formula": "Ba2CuAu3Ge4", "space_group": "P-4m2", "property": "Bader charges", "method": {"name": "r²SCAN, with Bader's analysis of the density", "program": "our DFT code", "known_error": "In our tests on over 100 crystals, our DFT code's and VASP's mean charges of an element differed by 0.01 e in the median, and by about 0.3 e at most, in perchlorates, where our DFT code's match a calculation with all the electrons."}, "notes": ["Sites are numbered by element in the order of the structure's list, and are given only where an element's atoms differ by 0.05 e or more.", "A Bader charge is not an oxidation state: in a salt it's usually smaller, and in an alloy it also counts how the atoms share the space.", "Our own script averages the atoms' charges, and gives any maximum of the density on a bond between two like atoms of a non-metal or metalloid to those atoms.", "Electrons between the atoms, as in an electride, count as an atom's unless the density has a maximum there.", "The values leave out spin–orbit coupling."], "values": {"mean_charges_e": {"Ba": 1.3, "Cu": -0.06, "Au": -0.85, "Ge": 0.0}, "charges_of_unlike_sites_e": {"Au1": -0.76, "Au2": -0.89, "Ge1": 0.15, "Ge2": 0.15, "Ge3": -0.15}, "mean_basin_volumes_Å3": {"Ba": 24.9, "Cu": 16.7, "Au": 25.2, "Ge": 19.8}}, "structure": {"cell": {"a": 4.561, "c": 10.64}, "sites": [["Ba", "2g", 0, 0.5, 0.246], ["Cu", "1a", 0, 0, 0], ["Au", "1b", 0.5, 0.5, 0], ["Au", "2g", 0, 0.5, 0.628], ["Ge", "1c", 0.5, 0.5, 0.5], ["Ge", "1d", 0, 0, 0.5], ["Ge", "2g", 0, 0.5, 0.8799]], "relaxed_in": "r²SCAN", "starting_structure": "a calculated one from the Alexandria database"}, "ground_state": {"method": "r²SCAN", "program": "our DFT code", "energy_above_hull_meV_per_atom": 35, "magnetic_order": "none"}, "run_times": {"this_property": ["Our DFT code, r²SCAN single point with Bader charges (10 atoms, 384 k-points): 50 s on 4 vCPUs (AMD EPYC)."]}}